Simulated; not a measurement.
{"formula": "Zn3MnCr8Te16", "space_group": "R3m", "property": "relaxed structure and formation energy", "method": {"name": "r²SCAN+rVV10", "program": "dft"}, "notes": ["A learned potential took the relaxation's first steps, and DFT finished it. No distortion of lower symmetry was looked for, except any that an order of spins or orbitals brings, so the crystal may be unstable against one.", "The values with spin–orbit coupling rest on a further run, with no atom moved and the spins started along c. All the others leave it out.", "The hull is built from a list of measured and predicted phases of these elements, in the same method. Most of those were relaxed by a learned potential and then loosely by DFT, which in a few left the potential's cell as it was.", "In our tests the cohesive energies of 22 transition metals missed by 0.4 eV per atom on average, and a compound carries its elements' errors in proportion.", "A label such as Zn1 counts that element's sites, in the structure's order.", "Our list of phases has no other structure of this formula, so none was compared.", "r²SCAN+rVV10 can give a metal moments that are too large, or that the real one lacks, and can choose the wrong order."], "caution": "Some of these results are doubtful; see the notes after them.", "values": {"formation_energy_eV_per_atom": -0.483, "energy_above_hull_meV_per_atom": 0, "cohesive_energy_eV_per_atom": 3.29, "band_gap_eV": 0.0, "states_at_fermi_level_per_eV_per_atom": 0.03, "unenhanced_sommerfeld_coefficient_mJ_per_K2_per_mol_of_atoms": 0.07, "density_g_per_cm3": 6.11, "volume_Å3_per_atom": 26.27, "magnetic_order": "ferromagnetic", "kind_of_order_is_decided_in_this_method": false, "net_moment_μB_per_formula_unit": 29.0, "formation_energy_with_spin_orbit_eV_per_atom": -0.475, "band_gap_with_spin_orbit_eV": 0.0, "states_at_fermi_level_with_spin_orbit_per_eV_per_atom": null, "dimensions_of_bonding": 3, "is_polar": true, "nearest_neighbours_Å": {"Zn–Te": 2.64, "Mn–Te": 2.67, "Cr–Te": 2.74}, "neighbours": {"Zn1, Zn2 and Zn3": "4 Te at 2.64 to 2.65 Å [ZnTe₄ tetrahedron]", "Mn": "4 Te at 2.67 Å [MnTe₄ tetrahedron]", "Cr1, Cr2, Cr3 and Cr4": "6 Te at 2.74 to 2.75 Å [CrTe₆ octahedron, angles 85 to 95°]", "Te1, Te2, Te4, Te6, Te7 and Te8": "1 Zn at 2.64 to 2.65 Å and 3 Cr at 2.74 to 2.75 Å", "Te3 and Te5": "1 Mn at 2.67 Å and 3 Cr at 2.74 Å"}, "lowest_mixture_of_other_formulas": [{"formula": "ZnCr2Te4", "space_group": "Fd-3m", "share_of_atoms": 0.5, "formation_energy_eV_per_atom": -0.48, "structure_is_by_analogy": true}, {"formula": "ZnMnCr4Te8", "space_group": "F-43m", "share_of_atoms": 0.5, "formation_energy_eV_per_atom": -0.486, "structure_is_by_analogy": true}], "energy_above_that_mixture_meV_per_atom": 0}, "structure": {"cell": {"a": 8.042, "c": 39.405}, "sites": [["Zn", "3a", 0, 0, 0], ["Zn", "3a", 0, 0, 0.1249], ["Zn", "3a", 0, 0, 0.5001], ["Mn", "3a", 0, 0, 0.6252], ["Cr", "3a", 0, 0, 0.3126], ["Cr", "3a", 0, 0, 0.8125], ["Cr", "9b", 0.1663, 0.8337, 0.3963], ["Cr", "9b", 0.1668, 0.8332, 0.8954], ["Te", "3a", 0, 0, 0.1919], ["Te", "3a", 0, 0, 0.4332], ["Te", "3a", 0, 0, 0.6929], ["Te", "3a", 0, 0, 0.9327], ["Te", "9b", 0.1532, 0.8468, 0.269], ["Te", "9b", 0.1544, 0.8456, 0.7695], ["Te", "9b", 0.1789, 0.8211, 0.0226], ["Te", "9b", 0.1789, 0.8211, 0.5222]], "relaxed_in": "r²SCAN+rVV10", "before_relaxation": {"source": "a guess, made by putting other elements into another crystal's structure, and relaxing or resizing it with learned potentials", "space_group": "R3m", "cell": {"a": 8.094, "c": 39.644}, "sites": [["Zn", "3a", 0, 0, 0], ["Zn", "3a", 0, 0, 0.1248], ["Zn", "3a", 0, 0, 0.4999], ["Mn", "3a", 0, 0, 0.6251], ["Cr", "3a", 0, 0, 0.3125], ["Cr", "3a", 0, 0, 0.8124], ["Cr", "9b", 0.1662, 0.8338, 0.396], ["Cr", "9b", 0.1667, 0.8333, 0.8954], ["Te", "3a", 0, 0, 0.1917], ["Te", "3a", 0, 0, 0.433], ["Te", "3a", 0, 0, 0.6928], ["Te", "3a", 0, 0, 0.9328], ["Te", "9b", 0.1531, 0.8469, 0.2689], ["Te", "9b", 0.1544, 0.8456, 0.7693], ["Te", "9b", 0.179, 0.821, 0.0223], ["Te", "9b", 0.1789, 0.8211, 0.5222]]}}, "notes_on_the_results": {"notes": ["The states at the Fermi level are averaged over about 0.1 eV. Its bands overlap so little that this average may be what gives it most of them, so they and the Sommerfeld coefficient are only rough.", "Through its 4 Te, each Zn shares corners with 12 Cr. Through its 4 Te, Mn shares corners with 12 Cr. Through its 6 Te, each Cr shares edges with 6 Cr, and corners with 3 to 6 Zn and 0 to 3 Mn.", "The formation energy is relative to hcp Zn, antiferromagnetic δ-Mn (lower in r²SCAN+rVV10 than its usual form), antiferromagnetic bcc Cr and trigonal Te.", "The relaxed crystal is itself among the listed phases, one built by analogy with a form of Zn₃MnCr₈Se₁₆.", "The magnetic order is undecided, since the lowest states are too close to rank with confidence.", "The gap depends on the order: in r²SCAN+rVV10 and on the same k-points, another state, with opposed spins and no net moment, has a gap of 0.33 eV.", "The Mn ions lie on a symmetry axis and, by a rough count from the net moment, may have their d level partly filled, and no run started from a Jahn–Teller distortion that alternates from ion to ion. So r²SCAN+rVV10 could have missed a gap that needs such a distortion, or an order of the orbitals or charges.", "Any gap is under 0.05 eV, as the valence and conduction bands touch or nearly do. They are at most 0.03 eV apart.", "With spin–orbit coupling it has no gap, as the valence and conduction bands, of both spins together, overlap by at least 0.09 eV.", "Its bands, in r²SCAN+rVV10, touch or overlap only slightly, and that functional can close a real gap.", "No value is given for the states at the Fermi level with spin–orbit coupling, since the states vary too steeply with energy there for an average to describe them."], "on_the_method": {"known_error": "On compounds with a large volume per atom in our tests, it missed measured formation enthalpies by 0.06 eV per atom and volumes by 1.7% on average. Its competing phases and elements may have used any of our builds. Put on one zero, their energies agreed within 0.13 meV per atom in nine of ten, but about one magnetic run in fifty ended in another state."}}, "run_times": {"relaxation_and_ground_state": ["The learned potential PET-OMat, first guess at the structure, which DFT may not use (28 atoms): 18 s on 4 vCPUs (Intel Xeon).", "r²SCAN+rVV10 single point, 43 runs (spin-polarised): from 14 s (28 atoms, 49 k-points, light settings) to 1.9 min (56 atoms, 98 k-points) on 16 vCPUs (AMD EPYC), summing to 25 min.", "r²SCAN+rVV10 relaxation, 2 runs (spin-polarised, 5 steps): 69 s (28 atoms, 64 k-points) and 2.9 min (56 atoms, 98 k-points) on 16 vCPUs (AMD EPYC).", "r²SCAN+rVV10 single point with band energies, 3 runs (28 atoms, 196 k-points, spin-polarised): from 67 s (bands at 3 k-points) to 2.0 min (bands at 36 k-points) on 16 vCPUs (AMD EPYC), summing to 4.5 min.", "r²SCAN+rVV10 single point with density of states (28 atoms, 32 k-points, 256-point k-mesh for the density of states, spin-polarised): 2.1 min on 16 vCPUs (AMD EPYC).", "r²SCAN+rVV10+SOC single point with density of states (28 atoms, 32 k-points, 256-point k-mesh for the density of states): 2.2 min on 16 vCPUs (AMD EPYC).", "r²SCAN+rVV10+SOC single point with band energies (28 atoms, 32 k-points, bands at 12 k-points): 1.9 min on 16 vCPUs (AMD EPYC).", "Together these used 11 vCPU-hours."]}}